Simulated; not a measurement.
{"formula": "Zr3TiO", "space_group": "Pm-3m", "property": "orbital make-up of the electronic states", "method": {"name": "r²SCAN, with Löwdin's projections of the states", "program": "our DFT code", "known_error": "In our tests on 61 crystals, our DFT code and VASP agreed within 0.05 eV on a centre and 1 point on a share nine times in ten, but another choice of orbitals often changes a share by 10 to 60% of itself, and typically moves a centre by 0.1 eV, or by 0.3 for an early metal's d and 0.7 for a metal's p."}, "notes": ["Our DFT code projects the states on free atoms' orbitals, made orthogonal by Löwdin's method, and our own script averages over energy, so counts and shares are approximate.", "A shell's centre is the mean energy of the middle 80% of its filled states, over all its element's atoms, and its marks are the means around their 10% and 90% points. Its count includes its share of the bonds, so a formally empty shell has one too.", "What a shell has below the lowest energy that is counted, as in the 2s bands of N, O and F, is left out, so its count can be short.", "Energies are from the Fermi level, and states are counted down to −12 eV. A shell may have gaps between its marks, so its centre is a mean and needn't be a level. Weight in a distant band can pull a mark far out, and the centre too.", "Densities of states are of both spins, and are converged to about 5%, except beside narrow peaks and in dips. Those at the Fermi level are averaged over about 0.1 eV, so beside a steep edge they take in its tail.", "The rest of the states lies in shells that aren't named, such as most elements' outer s, or in no orbital, as between the atoms. Most metals' empty p shells aren't projected on, so their neighbours' counts and shares take in part of that weight."], "structure": {"cell": {"a": 4.476}, "sites": [["Zr", "3c", 0, 0.5, 0.5], ["Ti", "1a", 0, 0, 0], ["O", "1b", 0.5, 0.5, 0.5]], "relaxed_in": "r²SCAN", "starting_structure": "a calculated one from the Alexandria database"}, "values": {"filled_shells": {"Zr 4d": {"electrons_per_atom": 3.0, "centre_eV": -1.69, "lower_mark_eV": -5.5, "upper_mark_eV": -0.4}, "Ti 3d": {"electrons_per_atom": 2.7, "centre_eV": -0.99, "lower_mark_eV": -2.1, "upper_mark_eV": -0.2}, "O 2p": {"electrons_per_atom": 4.8, "centre_eV": -7.24, "lower_mark_eV": -8.1, "upper_mark_eV": -6.2}}, "states_at_the_fermi_level_per_eV_per_atom": 0.8, "mean_states_per_eV_per_atom_in_ranges_from_the_fermi_level": {"−1.5 to 0 eV": 0.92, "−0.3 to 0 eV": 1.0, "0 to 0.3 eV": 0.65, "0 to 1.5 eV": 1.07}, "shares_at_the_fermi_level_percent": {"Zr 4d": 46, "Ti 3d": 36, "O 2p": 1, "the rest": 17}, "states_at_the_fermi_level_per_eV_per_atom_of_its_element": {"Zr 4d": 0.62, "Ti 3d": 1.42, "O 2p": 0.034}}, "ground_state": {"method": "r²SCAN", "program": "our DFT code", "energy_above_hull_meV_per_atom": 77, "magnetic_order": "none"}, "notes_on_the_results": {"notes": ["Within 1.5 eV of the Fermi level the density of states, per eV and atom and averaged over about 0.1 eV, is highest (1.62) at +1.00 eV. Within 1.5 eV of the Fermi level it is lowest (0.55) at +0.30 eV."]}, "run_times": {"this_property": ["Our DFT code, r²SCAN single point with density of states (5 atoms, 8×8×8 k-mesh, 15×15×15 k-mesh for the density of states): 11 s on 4 vCPUs (AMD EPYC)."]}}